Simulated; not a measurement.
{"formula": "FeAuSb4", "space_group": "P2_1/c", "property": "Bader charges", "method": {"name": "r²SCAN, with Bader's analysis of the density", "program": "our DFT code", "known_error": "In our tests on over 100 crystals, our DFT code's and VASP's mean charges of an element differed by 0.01 e in the median, and by about 0.3 e at most, in perchlorates, where our DFT code's match a calculation with all the electrons."}, "notes": ["Sites are numbered by element in the order of the structure's list, and are given only where an element's atoms differ by 0.05 e or more.", "A Bader charge is not an oxidation state: in a salt it's usually smaller, and in an alloy it also counts how the atoms share the space.", "Our own script averages the atoms' charges, and gives any maximum of the density on a bond between two like atoms of a non-metal or metalloid to those atoms.", "Electrons between the atoms, as in an electride, count as an atom's unless the density has a maximum there.", "The values leave out spin–orbit coupling.", "The remaining notes are on the crystal's structure and ground state.", "r²SCAN puts the magnetic metals Cr, Fe and Co too low in energy beside many of their compounds, so one that has been made can seem unstable, most of all where that element is among its competing phases.", "r²SCAN can give a metal moments that are too large, or that the real one lacks, and can choose the wrong order."], "caution": "The crystal's structure or ground state is in some doubt; see the notes after the results.", "values": {"mean_charges_e": {"Fe": 0.13, "Au": -0.68, "Sb": 0.14}, "charges_of_unlike_sites_e": {"Sb1": 0.04, "Sb2": 0.23}, "mean_basin_volumes_Å3": {"Fe": 13.8, "Au": 23.6, "Sb": 25.3}}, "structure": {"cell": {"a": 6.525, "b": 6.528, "c": 6.516, "beta": 89.35}, "sites": [["Fe", "2a", 0, 0, 0], ["Au", "2d", 0.5, 0, 0.5], ["Sb", "4e", 0.1077, 0.1364, 0.6346], ["Sb", "4e", 0.3581, 0.6169, 0.6186]], "relaxed_in": "r²SCAN", "starting_structure": "a calculated one from the Alexandria database"}, "ground_state": {"method": "r²SCAN", "program": "our DFT code", "energy_above_hull_meV_per_atom": 54, "magnetic_order": "antiferromagnetic"}, "notes_on_the_results": {"notes": ["The remaining notes are on the crystal's structure and ground state.", "Another structure of this formula, one built by analogy with a form of FePdSb₄, in space group P2/m, lies 18 meV per atom below the crystal."]}, "run_times": {"this_property": ["Our DFT code, r²SCAN single point with Bader charges (24 atoms, 160 k-points, spin-polarised): 4.1 min on 16 vCPUs (Intel Xeon)."]}}